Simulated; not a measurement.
{"formula": "YCuTe2", "space_group": "P3m1", "property": "band gap under pressure", "method": {"name": "r²SCAN+rVV10, from cells of slightly less and more volume with the shape and atoms relaxed, at 0 K", "program": "dft", "known_error": "In our tests of r²SCAN on nine mostly stiff crystals without moments, the gap's dE/d ln V was on average 1.0 eV from the measured one and its dE/dP 7 meV per GPa, though a soft crystal's error per GPa can be many times that."}, "notes": ["The slopes leave out spin–orbit coupling, which can change them.", "The remaining notes are on the crystal's structure and ground state.", "r²SCAN+rVV10 puts Cu's and Ag's filled d levels too high, so such a compound's gap is typically 0.6 to 1.1 eV too narrow, and can close.", "With spin–orbit coupling a gap in r²SCAN+rVV10 is usually too narrow, so it needn't be nearer the real one than the gap without."], "caution": "The crystal's structure or ground state is in some doubt; see the notes after the results.", "structure": {"cell": {"a": 4.323, "c": 6.856}, "sites": [["Y", "1a", 0, 0, 0], ["Cu", "1b", "1/3", "2/3", 0.3732], ["Te", "1b", "1/3", "2/3", 0.7523], ["Te", "1c", "2/3", "1/3", 0.2771]], "relaxed_in": "r²SCAN+rVV10", "starting_structure": "a calculated one from the Open Quantum Materials Database"}, "values": {"gap_slope_with_pressure_meV_per_GPa": -48.9, "gap_slope_with_log_volume_eV": 2.8, "least_direct_gap_slope_with_log_volume_eV": 1.67, "hydrostatic_bulk_modulus_GPa": 57.2}, "ground_state": {"method": "r²SCAN+rVV10", "program": "dft", "energy_above_hull_meV_per_atom": 29, "band_gap_eV": 0.76, "band_gap_with_spin_orbit_eV": 0.53, "magnetic_order": "none"}, "notes_on_the_results": {"notes": ["With 2% less and more volume (steps of 0.02 in ln V), and the shape and atoms relaxed, the pressure changes by +1.20 and −1.09 GPa, which is a bulk modulus of 57.2 GPa. Each 1% of volume changes a by 0.32% and c by 0.36%.", "The r²SCAN+rVV10 gap changes by −56 meV when squeezed and by +55 meV when stretched, so dE/d ln V is 2.80 eV and dE/dP is −48.9 meV per GPa.", "The least direct gap changes by −35 meV when squeezed and by +32 meV when stretched, so its dE/d ln V is 1.67 eV and its dE/dP is −29.2 meV per GPa.", "The remaining notes are on the crystal's structure and ground state.", "Another structure of this formula, one from the Materials Project in space group P2/m, lies 7 meV per atom below the crystal."]}, "run_times": {"this_property": ["r²SCAN+rVV10 relaxation in a fixed cell, 5 runs (4 atoms, 450 k-points): from 13 s (1 step) to 24 s (4 steps) on 4 vCPUs (AMD EPYC), summing to 91 s.", "r²SCAN+rVV10 single point with band energies, 3 runs (4 atoms, bands at 47 k-points): from 11 s (240 k-points) to 12 s (243 k-points) on 4 vCPUs (AMD EPYC), summing to 35 s.", "Together these used 8.4 vCPU-minutes."]}}